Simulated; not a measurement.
{"formula": "Cu2AlS3", "space_group": "Imm2", "property": "surface energy and work function", "of": {"face": "(0 1 1)", "terminations": ["half a plane of Cu, with S at 0.43 Å and Al at 1.67 Å beneath it as cut", "half a plane of Cu, with S at 1.20 Å and Cu at 1.63 Å beneath it as cut"]}, "method": {"name": "r²SCAN on a slab", "program": "dft", "known_error": "In our r²SCAN tests, work functions were 0.2 eV too low on average and up to 0.7 (37 faces of 16 crystals), and five elements' mean surface energies within 21% of measurement; compounds' are untested."}, "notes": ["The surface stress is rough: in our test on one face of a metal, it went from 0.8 to 1.9 N/m with the mesh and the thickness.", "The cut leaves half of one plane on each side, and a face that ends in a whole plane can have very different values.", "The cut breaks 13.3 Cu–S (2.25 to 2.34 Å) bonds per nm², for the two new faces together.", "The slab's two sides differ, so its energy and stress are their means, and any pair of numbers is in the order of the terminations.", "The slab is bare and stoichiometric. A learned potential (PET-OMat) chose its cut and starting positions, from which r²SCAN relaxed it, with its middle held. A reconstruction may have been missed, and no other thickness was tried."], "caution": "Some of these results are doubtful; see the notes after them.", "structure": {"cell": {"a": 3.652, "b": 11.151, "c": 5.334}, "sites": [["Cu", "4d", 0, 0.3305, 0], ["Al", "2a", 0, 0, 0.016], ["S", "2b", 0, 0.5, 0.2587], ["S", "4d", 0, 0.1669, 0.2526]], "relaxed_in": "r²SCAN", "starting_structure": "a calculated one from the Alexandria database", "slab": {"atoms": 36, "thickness_A": 14.4, "surface_cell": {"a": 6.44, "b": 7.3, "gamma": 106.5}}}, "values": {"mean_surface_energy_J_per_m2": 0.54, "work_function_eV": [6.37, 5.42], "mean_tensile_surface_stress_averaged_over_directions_N_per_m": -0.2, "outer_atoms_move_out_from_slab_middle_A": [{"Cu": -0.98}, {"Cu": -1.21}]}, "ground_state": {"method": "r²SCAN", "program": "dft", "energy_above_hull_meV_per_atom": 4, "magnetic_order": "none"}, "notes_on_the_results": {"notes": ["Relaxing forms new Cu–Cu bonds of 2.44 Å.", "It moves Cu atoms by up to 1.6 Å, so the values are of a face that has rearranged, and may no longer end as it was cut.", "Another cut of this face gives 0.55 J/m², as the mean of its two sides."]}, "run_times": {"this_property": ["The learned potential PET-OMat, first guess at the structure, which DFT may not use (6 atoms): 10 s on 4 vCPUs (AMD EPYC).", "The learned potential PET-OMat, screening and relaxations of candidate slabs, 3 runs (at most 112 atoms): from 33 s (1 face) to 3.1 min (14 faces) on 16 vCPUs (AMD EPYC), summing to 4.7 min.", "r²SCAN relaxation in a fixed cell, 5 runs (cell with vacuum): from 29 s (18 atoms, 70 k-points, 4 steps) to 4.6 min (60 atoms, 20 k-points, 5 steps) on 16 vCPUs (Intel Xeon), summing to 9.3 min.", "r²SCAN single point, 9 runs: from 28 s (6 atoms, 1,980 k-points) to 3.6 min (60 atoms, 48 k-points, cell with vacuum) on 16 vCPUs, summing to 12 min.", "Together these used 7.0 vCPU-hours.", "These runs were for 5 cuts of its faces together."]}}